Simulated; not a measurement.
{"formula": "Sn(PO4)F", "space_group": "Pnma", "property": "lattice thermal conductivity", "of": {"temperature_K": 300}, "method": {"name": "the phonons' Boltzmann equation with three-phonon, four-phonon and isotope scattering, and wave-like tunnelling between branches, on forces from r²SCAN", "program": "The DFT code, phono3py 4.13 and FourPhonon 1.3, with our own scripts for the force constants", "known_error": "Our test against measurement left out runs that failed such a check."}, "notes": ["The crystal is taken as perfectly ordered, and any mixing of its elements on one kind of site, as in a solid solution, would usually lower the conductivity, and greatly if their masses differ widely.", "An element's sites are numbered in the order in which the structure lists them.", "Wavevectors q are in the reciprocal axes of the conventional cell.", "The values leave out spin–orbit coupling.", "The remaining notes are on the crystal's structure and ground state.", "The gap in r²SCAN is typically 20 to 30% too narrow, by our tests."], "caution": "Some of these results are doubtful; see the notes after them.", "values": {"conductivity_W_per_m_K": null}, "structure": {"cell": {"a": 7.731, "b": 6.4, "c": 7.254}, "sites": [["Sn", "4c", 0.1264, 0.25, 0.248], ["P", "4c", 0.3732, 0.25, 0.6285], ["O", "4c", 0.0399, 0.25, 0.9872], ["O", "4c", 0.2111, 0.25, 0.5077], ["O", "8d", 0.1284, 0.5607, 0.2575], ["F", "4c", 0.3775, 0.25, 0.1536]], "relaxed_in": "r²SCAN", "starting_structure": "a calculated one from the Materials Project"}, "ground_state": {"method": "r²SCAN", "program": "dft", "energy_above_hull_meV_per_atom": 0, "magnetic_order": "none"}, "notes_on_the_results": {"notes": ["The conductivity isn't settled, since the mesh of phonons is too coarse for it.", "The solution itself came to 3.81 W/(m K), as a mean over directions. That and the figures below may be far off, and count as no values. The force constants were fitted to the forces in 50 randomly displaced supercells, with Born charges found by perturbation theory with r²SCAN.", "By direction, the solution came to 4.87 W/(m K) along a, 4.72 along b and 1.84 along c.", "The heat capacity is 2.19 MJ/(m³ K). In displacements as large as classical thermal motion's, the cubic forces are 13% of the harmonic ones. The strongest bonds set that figure, which says little of a loosely held atom. Over all the modes, most of which carry little heat, the phonons' widths are on average 3.6% of their frequencies. Four-phonon collisions make 29% of the scattering of those that carry the heat.", "Half of the heat is carried by phonons below 65 cm⁻¹, and nine tenths below 184, in a spectrum that reaches 1202 and whose widest gap runs from 639 to 1010. Half is carried by free paths of over 17 nm, in modes that hold 1.1% of the heat capacity. Half is carried by phonons that are faster than 3.0 km/s, and half by those that live longer than 4.9 ps. These medians follow whichever modes still carry the heat, so more scattering can raise them. Those figures are of the mean over directions. In the worst one, half of the heat is carried by modes that hold 0.16% of the heat capacity, and the carriers' velocities have a median component that way of 2.1 km/s, and their lifetimes a median of 11 ps. In the best, those are 0.26%, 3.0 km/s and 9.2 ps.", "By frequency, in steps of 50 cm⁻¹ from zero, the shares of the heat are 26, 47, 13, 5, 2, 1 and 1%, with 4% above 350. By branch, counted from the lowest at each wavevector, the first 6 carry 12, 26, 12, 18, 2 and 2%, and the other 78 together 27%.", "These are the 8 modes with the largest shares of the heat on this mesh of 175 wavevectors, each with its number of equivalent wavevectors, its frequency, speed and lifetime, and their joint share: branch 4 at q = (1/5, 0, 0), ×2, 53 cm⁻¹, 5.4 km/s, 25 ps, 5.3%; branch 2 at q = (1/5, 1/7, 0), ×4, 54 cm⁻¹, 4.5 km/s, 19 ps, 4.7%; branch 1 at q = (1/5, 0, 0), ×2, 24 cm⁻¹, 2.7 km/s, 78 ps, 4.1%; branch 2 at q = (0, 1/7, 0), ×2, 21 cm⁻¹, 2.7 km/s, 86 ps, 3.8%; branch 4 at q = (0, 1/7, 0), ×2, 64 cm⁻¹, 6.6 km/s, 13 ps, 3.4%; branch 2 at q = (0, 0, 1/5), ×2, 29 cm⁻¹, 3.0 km/s, 37 ps, 2.8%; branch 2 at q = (1/5, 0, 1/5), ×4, 35 cm⁻¹, 2.7 km/s, 29 ps, 2.7%; branch 4 at q = (1/5, 0, 1/5), ×4, 63 cm⁻¹, 4.6 km/s, 9.2 ps, 2.5%. The modes nearest Γ also stand for the longer waves that the mesh misses, so their shares, and those of the lowest frequencies, depend on the mesh. The four-phonon rates are sampled at random, so the lifetime and share of a mode that is scattered mostly that way can be far off.", "It would be 54% higher without four-phonon scattering, 1% higher with one isotope of each element, and 1% lower by relaxation times, which treat every collision as resisting the flow. Tunnelling between modes gives 11% of it, or 0.41 W/(m K), which is left out of the shares of the heat above. Our own correction for the longest sound waves, which phono3py's mesh samples poorly, gives 14% of the conductivity. In grains of 100 nm, whose walls scatter every phonon, it is 2.87 W/(m K), or 75% as much. That includes 0.41 W/(m K) of tunnelling, which was calculated again with the walls' scattering added to the modes' widths. Of the heat in those grains, tunnelling aside, half is carried below 75 cm⁻¹ and nine tenths below 234, and the lowest three branches carry 43%. With tunnelling, the conductivity within such a grain is 3.35 W/(m K) along a, 3.86 along b and 1.39 along c. Tunnelling isn't calculated again for the mean values without four-phonon scattering and with one isotope of each element, but is held at 0.41 W/(m K).", "By the fitted force constants, the lowest optical mode at Γ is 35 cm⁻¹, with 57% of its kinetic energy on O (31% on O3 and 17% on O1), 28% on Sn and 11% on F; and the lowest mode of the waves that double the cell, at q = (1/2, 0, 1/2), is 39 cm⁻¹, moving the atoms mostly along b, with 45% of its kinetic energy on Sn, 36% on O (20% on O3) and 10% on F. Under 40 cm⁻¹ the fit can be off by tens of cm⁻¹, and can hide a weak instability. A mode can be low because its atoms are heavy, so these shares needn't show which atom is held most loosely.", "A separate calculation of its harmonic spectrum, by frozen waves, found no imaginary mode at its own wavevectors."]}, "run_times": {"this_property": ["Drawing of randomly displaced supercells: 2 s on 4 vCPUs (AMD EPYC).", "r²SCAN single point, 46 runs: from 15 s (112 atoms, 2 k-points) to 2.6 min (140 atoms, 2 k-points) on 4 vCPUs, summing to 38 min.", "r²SCAN single point, 7 runs: from 9 s (140 atoms, 2 k-points) to 40 s (140 atoms, 2×2×2 k-mesh) on 16 vCPUs, summing to 2.3 min.", "r²SCAN single point (140 atoms, 4 k-points): 3 s on one H100 GPU.", "r²SCAN DFPT permittivity and Born charges with their ground state (28 atoms, 36 k-points, further k-points of its own for the field's response): 42 s on 4 vCPUs (AMD EPYC 9R45).", "phono3py and FourPhonon, phonon Boltzmann transport with three-phonon scattering and randomly sampled four-phonon processes, after a fit of force constants to given forces (28 atoms, 175 three-phonon q-points): 5.0 min on 16 vCPUs (AMD EPYC).", "Together these used 4.6 vCPU-hours and 3 s of an H100."]}}